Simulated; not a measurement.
{"formula": "CePt3Al5", "space_group": "Pnma", "property": "magnetic ordering temperature, exchange couplings and magnons", "method": {"name": "r²SCAN linear response, with a classical Monte Carlo", "program": "The DFT code and UppASD 6.0.2"}, "notes": ["The spins are turned slightly, with all the electrons free to relax, and the energy is mapped on E = −Σ J e·e over pairs of unit vectors, so a positive J favours parallel spins.", "The response is on a k-mesh of 72 points, with 732 empty bands and a smearing of 0.1 eV.", "The Curie–Weiss temperature is much rougher than an ordering temperature, and can have the wrong sign where couplings compete.", "The remaining notes are on the crystal's structure and ground state.", "r²SCAN leaves the 4f electron of trivalent Ce at the Fermi level, which can make an insulator a metal. A partly filled 4f shell has several states in r²SCAN, and a calculation can end in one that is up to 0.1 eV per atom above the lowest.", "r²SCAN can give a metal moments that are too large, or that the real one lacks, and can choose the wrong order."], "caution": "Some of these results are doubtful; see the notes after them.", "values": {"neel_temperature_K": null}, "structure": {"cell": {"a": 20.651, "b": 4.142, "c": 7.32}, "sites": [["Ce", "4c", 0.1401, 0.25, 0.1173], ["Pt", "4c", 0.2379, 0.25, 0.6187], ["Pt", "4c", 0.4157, 0.25, 0.9214], ["Pt", "4c", 0.4279, 0.25, 0.3377], ["Al", "4c", 0.0171, 0.25, 0.3872], ["Al", "4c", 0.1173, 0.25, 0.6443], ["Al", "4c", 0.2914, 0.25, 0.9276], ["Al", "4c", 0.2996, 0.25, 0.3126], ["Al", "4c", 0.4927, 0.25, 0.6319]], "relaxed_in": "r²SCAN", "starting_structure": "a measured one from the Crystallography Open Database"}, "ground_state": {"method": "r²SCAN", "program": "dft", "energy_above_hull_meV_per_atom": 0, "magnetic_order": "antiferromagnetic", "kind_of_order_is_decided_in_this_method": false}, "notes_on_the_results": {"notes": ["Because of the f moments of Ce, none of the figures below is given as a value.", "In this calculation it is a metal. Its spins are Ce 0.99 μB, with what they induce around them. Spin–orbit coupling is left out, and the functional describes the f moments of Ce badly, so what follows may be far from the truth.", "The chief couplings in meV, each with the first atom's number of such neighbours and how their spins lie: Ce–Ce −1.54 (2 at 4.14 Å, opposed), +0.06 (2 at 6.19 Å, parallel), −0.03 (2 at 6.19 Å, opposed), +0.43 (1 at 6.38 Å, parallel), +0.17 (1 at 6.38 Å, opposed), −0.32 (2 at 7.32 Å, parallel), +0.09 (4 at 8.52 Å, half opposed), −0.32 (2 at 8.66 Å, half opposed). They are chosen by strength, number and nearness, and the strongest left out is Ce–Ce −0.11 (2 at 10.51 Å, parallel).", "All of one atom's couplings add up to: Ce +2.63 meV. In such a sum each counts as positive where it favours this order. The model fades them out between 7 and 14 Å, and each sum is of the faded ones, though the chief couplings are given whole. Pairs that the crystal's symmetry relates have different couplings in this order, which no Heisenberg model on a rigid lattice would give. The couplings are therefore averaged, and then add up to: Ce +2.15 meV. In the model, parallel spins lie 2.7 meV per spin above this order, with the structure held.", "Cooled in UppASD, the model ends in a spiral or canted state, 0.83 meV per spin below this order. That gain is 43.7% of the cooled state's energy. In that state the Ce–Ce pairs at 7.32 Å that are parallel in this order have a mean cosine of −0.96, and the Ce–Ce pairs at 8.66 Å that are parallel in this order have a mean cosine of −0.59. That is for the averaged couplings. With those that were calculated, a small turn lowers this order's energy markedly, so a canted state or another order may lie lower.", "In a classical Monte Carlo (UppASD) the cooled state orders at 5.9 K, against 15 K in mean field. That state isn't the collinear order that was calculated. Couplings from small turns may not hold so far from the calculated order, so they suggest only that turning some spins would lower it. Moments this small change their size as they turn, which the model leaves out, so the temperatures may be wrong by a factor of two or more. The Curie–Weiss temperature is −12 K.", "The remaining notes are on the crystal's structure and ground state.", "The magnetic order is undecided, since the lowest states are too close to rank with confidence."]}, "run_times": {"this_property": ["r²SCAN single point (72 atoms, 12 k-points, spin-polarised, light settings): 29 s on 16 vCPUs (AMD EPYC).", "r²SCAN single point with exchange couplings, with its SCF unconverged (72 atoms, 72 k-points, spin-polarised): 71 min on 32 vCPUs (AMD EPYC).", "r²SCAN single point with exchange couplings (72 atoms, 72 k-points, spin-polarised): 3.8 h on 32 vCPUs (AMD EPYC).", "UppASD, classical Heisenberg Monte Carlo temperature scan with the model's ground state (8 spins and 280 couplings per cell, supercells of some thousands of spins): 54 s on 16 vCPUs (AMD EPYC).", "Together these used 161 vCPU-hours."]}}